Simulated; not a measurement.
{"series": "Defects on a site of Si in orthorhombic NiSi", "what_changes": "the guest", "about": "These values are gathered from the members' own records, and the series may have further members that aren't given here. A pair of members is compared in the methods that have both. The methods disagree on it if two put it in opposite orders, each by more than any stated margin, and it's otherwise too close to tell if one is within that margin. Signs are counted likewise. A percentage is null where the mean size is within the margin. Agreement between methods doesn't show that they're right.", "quantities": [{"quantity": "the relaxation volume, in Å³", "methods_and_checks": ["Plane-wave PAW DFT, from supercells' stresses, with each method on its own lattice. On about 4×4×4 k-points the main method (PBEsol, or RPBE in Fe, Co and Ni) missed 63 measured volumes of solutes and vacancies in elemental metals by just over 25% of their mean size on average, with every clear sign right, which narrowly fails a mark that was set beforehand. It was worst in iron and for both vacancies that were checked, whose contractions came out about twice the measured ones. No compound was checked. The series' departures from straight lines depend on the k-mesh, and are unsure."], "members": [{"member": "Al on a site of Si", "PBEsol": 1.6, "r²SCAN": 1.6, "RPBE": 2.0}, {"member": "As on a site of Si", "PBEsol": 3.4, "r²SCAN": 3.8, "RPBE": 4.0}, {"member": "B on a site of Si", "PBEsol": -6.2, "r²SCAN": -6.4, "RPBE": -6.8}, {"member": "C on a site of Si", "PBEsol": -5.4, "r²SCAN": -5.2, "RPBE": -5.4}, {"member": "Ga on a site of Si", "PBEsol": 2.3, "r²SCAN": 2.3, "RPBE": 3.0}, {"member": "Ge on a site of Si", "PBEsol": 2.6, "r²SCAN": 2.8, "RPBE": 3.2}, {"member": "In on a site of Si", "PBEsol": 8.9, "r²SCAN": 9.3, "RPBE": 10.2}, {"member": "N on a site of Si", "PBEsol": -4.5, "r²SCAN": -3.8, "RPBE": -3.6}, {"member": "Ni on a site of Si", "PBEsol": -1.3, "r²SCAN": -1.0, "RPBE": -0.5}, {"member": "P on a site of Si", "PBEsol": -0.4, "r²SCAN": -0.1, "RPBE": -0.2}, {"member": "S on a site of Si", "PBEsol": 1.2, "r²SCAN": 2.1, "RPBE": 2.1}, {"member": "Sb on a site of Si", "PBEsol": 10.0, "r²SCAN": 10.5, "RPBE": 11.1}, {"member": "Sn on a site of Si", "PBEsol": 9.4, "r²SCAN": 9.8, "RPBE": 10.6}, {"member": "a vacancy of Si", "PBEsol": -4.4, "r²SCAN": -4.2, "RPBE": -4.2}], "agreement": {"margin": 0.7, "all methods": {"on_each_member's_sign": {"agree": 12, "disagree": 0, "too_close_to_tell": 2}, "on_each_pair's_order": {"agree": 82, "disagree": 0, "too_close_to_tell": 9}}, "r²SCAN against PBEsol": {"on_each_member's_sign": {"agree": 13, "disagree": 0, "too_close_to_tell": 1}, "on_each_pair's_order": {"agree": 83, "disagree": 0, "too_close_to_tell": 8}, "mean_difference": 0.307, "mean_absolute_difference_as_percent_of_the_mean_size": 7.6, "mean_absolute_difference_in_changes_between_members_as_percent_of_their_mean_size": 5.1}, "RPBE against PBEsol": {"on_each_member's_sign": {"agree": 12, "disagree": 0, "too_close_to_tell": 2}, "on_each_pair's_order": {"agree": 84, "disagree": 0, "too_close_to_tell": 7}, "mean_difference": 0.593, "mean_absolute_difference_as_percent_of_the_mean_size": 15.4, "mean_absolute_difference_in_changes_between_members_as_percent_of_their_mean_size": 9.4}}}]}